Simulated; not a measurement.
{"material": "Fm-3m TiC(100) on Pm-3m TmTl(110)", "family": "joints between two conductors", "design": {"substrate": "TmTl", "film": "TiC", "fit": 1}, "method": "One abrupt interface between two stoichiometric slabs in vacuum, at 0 K, with the film strained to the substrate. Indices are on the axes of each space group's standard setting. Each crystal was relaxed beforehand in r²SCAN+rVV10 in VASP. The learned potential PET-MAD ranked its faces and endings, and with D3 chose the arrangement, and but for magnetic metals and some other magnets set the film's thinning and inner displacements and each slab's far face, which DFT holds as they are. r²SCAN+rVV10 in our DFT code (PAW, 480 eV, dipole correction) relaxed up to 6 Å on each side of the interface, and the same atoms of each slab alone, for up to three pairs of endings. The values are those of the pair with the highest work of separation less the cost of its two cuts, which is the potential's less what the bare slabs gain in DFT.", "check_against_measurements": {"summary": "The works were compared with published values for 30 pairs. The 6 pairs of solid elements, whose values rest on estimated surface energies, were 0.27 J/m² off (root mean square), but the 24 of a metal on a carbide, nitride or boride, mostly measured as liquid drops and then raised by 28% (the median by which the solid metals' calculated surface energies exceed their liquids' measured surface tensions), were 1.3 J/m² too high on average, and their differences hardly beat predicting none (1.15 against 1.26 J/m²). The work functions of 41 faces, nearly all of elements, were 0.31 eV off, and 0.11 eV too low on average. Works between other compounds, and the distance, are unchecked. About a fifth of the library was added after this comparison: most of its magnets, ordered alloys and semimetals, every crystal of over 24 atoms, and those with Pr, Nd or a noble gas.", "properties": {"work of separation": {"bar": "missed, with an error in a change of 1.18 J/m², against a bar of 0.45 and 1.44 for predicting no change", "least_change_taken_as_resolved": "1.45 J/m²"}, "contact potential": {"bar": "missed, with an error in a change of 0.41 eV, against a bar of 0.30 and 0.82 for predicting no change", "least_change_taken_as_resolved": "0.45 eV"}}}, "warnings": ["The 4f electrons of Tm are held in the core, as for a trivalent atom, by pslibrary's PAW files with an added f projector that was set by agreement with VASP.", "Nothing tests how far the two crystals would react in time, or whether this interface could be grown. Other faces, endings or oxygen contents can give very different values."], "caution": "Some of these results are doubtful; see the notes after them.", "substrate": {"formula": "TmTl", "space_group": "Pm-3m", "lattice_lengths_A": [3.707, 3.707, 3.707], "face": "(110)", "cells_in_the_ending": 1, "outer_planes_before_relaxing": "TmTl, TmTl at 2.6 Å", "on_the_relaxed_bare_face": "each element's outermost atom lies at a depth of 0.0 Å for Tl and 0.2 Å for Tm", "bare_work_function_eV": 3.87}, "film": {"formula": "TiC", "space_group": "Fm-3m", "lattice_lengths_A": [4.326, 4.326, 4.326], "face": "(100)", "cells_in_the_ending": 1, "outer_planes_before_relaxing": "TiC, TiC at 2.2 Å", "on_the_relaxed_bare_face": "each element's outermost atom lies at a depth of 0.0 Å for C and 0.1 Å for Ti", "note": "The lattice lengths are the unstrained crystal's, and the bare levels the strained film's.", "bare_work_function_eV": 4.59}, "fit": "6 cells of TiC(100) on 3 of TmTl(110), with [011] along [1-11], in 58.3 Å² and 102 atoms; the film is strained by +5.0% and −1.0% in the plane and −0.8% along its normal", "values": {"work_of_separation_J_per_m2": 2.24, "shortest_distance_across_A": 2.34, "contact_potential_eV": 0.71}, "standard_errors": {}, "definitions": {"work_of_separation_J_per_m2": "The energy to part the interface into two relaxed slabs, with the film still strained.", "shortest_distance_across_A": "The shortest distance between an atom of the substrate and one of the film.", "contact_potential_eV": "The film's work function less the substrate's, on the bare faces that join."}, "search": ["the learned potential PET-MAD, with D3's dispersion, relaxed 32 placings, and has a work of separation of 2.51 J/m² for this one", "TmTl ends, before relaxing and in one cell of its face, in TmTl, TmTl at 2.6 Å", "TiC ends, before relaxing and in one cell of its face, in TiC, TiC at 2.2 Å", "the potential has no spin, and was given Y in place of Tm"], "other_endings": [], "bonding": "shortest distance across 2.34 Å (C–Tm, the film's atom first); contacts within 1.17 times their covalent radii and 0.7 Å of both atoms' shortest: C–Tm 6.9 per nm² at 2.34–3.05 Å, C–Tl 3.4 per nm² at 2.39–2.41 Å, Ti–Tm 3.4 per nm² at 2.99–3.01 Å, Ti–Tl 5.1 per nm² at 3.07–3.13 Å", "structure": {"cell_A": [[3.707, 5.243, 0.0], [-7.415, 5.243, 0.0], [0.0, 0.0, 38.4]], "symbols": "Tm Tl Tm Tl Tm Tl Tm Tl Tm Tl Tm Tl Tm Tl Tm Tl Tm Tl Tm Tl Tm Tl Tm Tl Tm Tl Tm Tl Tm Tl Ti C Ti C Ti C Ti C Ti C Ti C Ti C Ti C Ti C Ti C Ti C Ti C Ti C Ti C Ti C Ti C Ti C Ti C Ti C Ti C Ti C Ti C Ti C Ti C Ti C Ti C Ti C Ti C Ti C Ti C Ti C Ti C Ti C Ti C Ti C Ti C", "substrate_atoms": 30, "positions_from_the_learned_potential_A": [[-3.72, 5.25, 7.25], [-1.86, 7.87, 7.15], [-3.71, 7.87, 9.97], [-1.86, 5.25, 9.95], [-3.71, 5.24, 12.65], [-1.85, 7.86, 12.65], [-3.7, 8.1, 15.39], [-1.89, 5.54, 15.3], [-3.99, 5.3, 18.07], [-2.23, 8.05, 18.19], [-0.01, 0.01, 7.25], [1.85, 2.63, 7.15], [-0.0, 2.63, 9.97], [-5.56, 5.25, 9.95], [0.0, 0.0, 12.65], [1.85, 2.62, 12.65], [-0.02, 2.99, 15.4], [-5.64, 5.53, 15.29], [-0.0, 0.49, 18.07], [1.89, 3.05, 17.98], [-0.01, 5.25, 7.25], [-1.86, 2.63, 7.15], [-3.71, 2.63, 9.97], [1.85, 5.25, 9.95], [0.0, 5.24, 12.65], [-1.85, 2.62, 12.65], [-3.72, 2.89, 15.38], [1.91, 5.59, 15.3], [0.04, 5.78, 18.09], [-1.78, 3.1, 18.19], [-1.73, 3.3, 31.16], [-3.89, 2.86, 31.25], [-3.89, 2.86, 29.09], [-1.73, 3.3, 29.1], [-1.73, 3.3, 26.96], [-3.89, 2.86, 26.97], [-3.89, 2.86, 24.83], [-1.73, 3.3, 24.82], [-1.73, 3.3, 22.71], [-3.89, 2.86, 22.66], [-3.89, 2.87, 20.63], [-1.73, 3.3, 20.58], [0.74, 1.55, 31.16], [-1.42, 1.11, 31.25], [-1.42, 1.11, 29.09], [0.74, 1.55, 29.1], [0.74, 1.55, 26.96], [-1.42, 1.11, 26.97], [-1.42, 1.11, 24.83], [0.74, 1.55, 24.81], [0.75, 1.55, 22.69], [-1.43, 1.11, 22.68], [-1.44, 1.12, 20.67], [0.71, 1.51, 20.44], [-4.2, 5.05, 31.16], [-6.36, 4.61, 31.25], [-6.36, 4.61, 29.09], [-4.2, 5.04, 29.1], [-4.2, 5.05, 26.96], [-6.36, 4.61, 26.97], [-6.36, 4.61, 24.83], [-4.2, 5.05, 24.82], [-4.19, 5.06, 22.7], [-6.36, 4.61, 22.68], [-6.34, 4.62, 20.67], [-4.17, 5.07, 20.46], [0.13, 5.92, 31.16], [-2.04, 5.48, 31.25], [-2.04, 5.48, 29.09], [0.13, 5.92, 29.1], [0.13, 5.92, 26.96], [-2.03, 5.48, 26.97], [-2.03, 5.48, 24.83], [0.13, 5.92, 24.82], [0.12, 5.91, 22.7], [-2.03, 5.48, 22.68], [-2.03, 5.49, 20.67], [0.1, 5.91, 20.45], [2.6, 4.17, 31.16], [0.44, 3.73, 31.25], [0.44, 3.74, 29.09], [2.6, 4.17, 29.1], [2.6, 4.17, 26.96], [0.44, 3.73, 26.97], [0.44, 3.73, 24.82], [2.6, 4.17, 24.8], [2.59, 4.18, 22.69], [0.44, 3.73, 22.65], [0.41, 3.7, 20.62], [2.62, 4.21, 20.4], [-2.34, 7.67, 31.16], [-4.51, 7.23, 31.25], [-4.51, 7.23, 29.09], [-2.35, 7.67, 29.1], [-2.35, 7.67, 26.96], [-4.51, 7.23, 26.97], [-4.51, 7.23, 24.82], [-2.35, 7.67, 24.82], [-2.34, 7.67, 22.71], [-4.51, 7.24, 22.65], [-4.49, 7.25, 20.64], [-2.34, 7.67, 20.57]], "relaxed_positions_A": [[-3.72, 5.25, 7.25], [-1.86, 7.87, 7.15], [-3.71, 7.87, 9.97], [-1.86, 5.25, 9.95], [-3.71, 5.24, 12.65], [-1.85, 7.86, 12.65], [-3.68, 8.05, 15.35], [-1.88, 5.46, 15.25], [-3.98, 5.26, 18.02], [-2.21, 8.0, 18.11], [-0.01, 0.01, 7.25], [1.85, 2.63, 7.15], [-0.0, 2.63, 9.97], [-5.56, 5.25, 9.95], [0.0, 0.0, 12.65], [1.85, 2.62, 12.65], [-0.01, 2.91, 15.38], [-5.61, 5.45, 15.28], [0.09, 0.55, 18.04], [1.93, 3.09, 17.86], [-0.01, 5.25, 7.25], [-1.86, 2.63, 7.15], [-3.71, 2.63, 9.97], [1.85, 5.25, 9.95], [0.0, 5.24, 12.65], [-1.85, 2.62, 12.65], [-3.71, 2.82, 15.4], [1.92, 5.54, 15.28], [0.08, 5.74, 18.03], [-1.79, 3.08, 18.12], [-1.73, 3.27, 31.09], [-3.9, 2.83, 31.19], [-3.9, 2.83, 29.02], [-1.73, 3.26, 29.04], [-1.73, 3.27, 26.9], [-3.9, 2.83, 26.9], [-3.9, 2.83, 24.76], [-1.73, 3.26, 24.75], [-1.74, 3.26, 22.64], [-3.89, 2.83, 22.59], [-3.89, 2.84, 20.55], [-1.73, 3.26, 20.5], [0.74, 1.52, 31.09], [-1.42, 1.08, 31.19], [-1.42, 1.08, 29.02], [0.74, 1.52, 29.04], [0.74, 1.52, 26.9], [-1.42, 1.08, 26.9], [-1.42, 1.08, 24.77], [0.74, 1.52, 24.74], [0.74, 1.51, 22.63], [-1.44, 1.07, 22.6], [-1.44, 1.07, 20.58], [0.7, 1.47, 20.36], [-4.21, 5.01, 31.09], [-6.37, 4.58, 31.19], [-6.37, 4.58, 29.02], [-4.21, 5.01, 29.04], [-4.21, 5.01, 26.9], [-6.37, 4.58, 26.9], [-6.37, 4.58, 24.77], [-4.2, 5.01, 24.74], [-4.2, 5.02, 22.64], [-6.36, 4.58, 22.6], [-6.35, 4.57, 20.59], [-4.17, 5.03, 20.37], [0.12, 5.89, 31.09], [-2.04, 5.45, 31.19], [-2.04, 5.45, 29.02], [0.12, 5.89, 29.04], [0.12, 5.89, 26.9], [-2.04, 5.45, 26.9], [-2.04, 5.45, 24.77], [0.12, 5.89, 24.75], [0.12, 5.88, 22.64], [-2.04, 5.45, 22.6], [-2.03, 5.45, 20.56], [0.1, 5.87, 20.36], [2.59, 4.14, 31.09], [0.43, 3.7, 31.19], [0.43, 3.7, 29.02], [2.59, 4.14, 29.04], [2.59, 4.14, 26.9], [0.43, 3.7, 26.9], [0.43, 3.7, 24.76], [2.59, 4.14, 24.74], [2.58, 4.13, 22.64], [0.44, 3.69, 22.58], [0.41, 3.66, 20.54], [2.62, 4.16, 20.33], [-2.35, 7.63, 31.09], [-4.51, 7.2, 31.19], [-4.51, 7.2, 29.02], [-2.35, 7.63, 29.04], [-2.35, 7.64, 26.9], [-4.51, 7.2, 26.9], [-4.51, 7.19, 24.76], [-2.35, 7.63, 24.75], [-2.35, 7.63, 22.64], [-4.52, 7.2, 22.58], [-4.51, 7.21, 20.54], [-2.35, 7.64, 20.48]], "largest_force_eV_per_A": 0.06}, "notes_on_the_results": {"known_limit": "Where our DFT code holds a lanthanide's 4f shell in the core, it uses pslibrary's PAW files with an added f projector. That projector was set by agreement with VASP, so a repeat in VASP isn't wholly independent. "}, "run_times": ["structure search with the learned potential PET-MAD and D3 (102 atoms): 129 s on 16 vCPUs (AMD EPYC).", "r²SCAN+rVV10 relaxation of a slab in our DFT code, 3 runs (30 to 102 atoms): 57 to 223 s each on 16 vCPUs (AMD EPYC).", "r²SCAN+rVV10 single point of a slab in our DFT code, 3 runs (30 to 102 atoms): 84 to 340 s each on 16 vCPUs (Intel Xeon)."]}